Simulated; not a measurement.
{"formula": "CaNi2AsN", "space_group": "Cmcm", "property": "orbital make-up of the electronic states", "method": {"name": "r²SCAN, with Löwdin's projections of the states", "program": "our DFT code", "known_error": "In our tests on 61 crystals, our DFT code and VASP agreed within 0.05 eV on a centre and 1 point on a share nine times in ten, but another choice of orbitals often changes a share by 10 to 60% of itself, and typically moves a centre by 0.1 eV, or by 0.3 for an early metal's d and 0.7 for a metal's p."}, "notes": ["Our DFT code projects the states on free atoms' orbitals, made orthogonal by Löwdin's method, and our own script averages over energy, so counts and shares are approximate.", "A shell's centre is the mean energy of the middle 80% of its filled states, over all its element's atoms, and its marks are the means around their 10% and 90% points. Its count includes its share of the bonds, so a formally empty shell has one too.", "What a shell has below the lowest energy that is counted, as in the 2s bands of N, O and F, is left out, so its count can be short.", "Energies are from the Fermi level, and states are counted down to −12 eV, or −17 for As 4s. A shell may have gaps between its marks, so its centre is a mean and needn't be a level. Weight in a distant band can pull a mark far out, and the centre too.", "Densities of states are of both spins, and are converged to about 5%, except beside narrow peaks and in dips. Those at the Fermi level are averaged over about 0.1 eV, so beside a steep edge they take in its tail.", "The rest of the states lies in shells that aren't named, such as most elements' outer s, or in no orbital, as between the atoms. Most metals' empty p shells aren't projected on, so their neighbours' counts and shares take in part of that weight.", "The empty d shell of Ca is projected on for the shares, and not for the counts.", "The d shell of Ca is wide enough to take in part of the neighbours' states, so its weight at the Fermi level can be too high.", "The remaining notes are on the crystal's structure and ground state.", "r²SCAN can give a metal moments that are too large, or that the real one lacks, and can choose the wrong order."], "caution": "The crystal's structure or ground state is in some doubt; see the notes after the results.", "structure": {"cell": {"a": 3.65, "b": 11.163, "c": 6.725}, "sites": [["Ca", "4c", 0, 0.4642, 0.25], ["Ni", "8f", 0, 0.1592, 0.0539], ["As", "4c", 0, 0.7345, 0.25], ["N", "4a", 0, 0, 0]], "relaxed_in": "r²SCAN", "starting_structure": "a calculated one from the Alexandria database"}, "values": {"filled_shells": {"Ni 3d": {"electrons_per_atom": 8.7, "centre_eV": -2.55, "lower_mark_eV": -4.8, "upper_mark_eV": -0.9}, "As 4s": {"electrons_per_atom": 1.7, "centre_eV": -12.33, "lower_mark_eV": -13.0, "upper_mark_eV": -8.0}, "As 4p": {"electrons_per_atom": 4.0, "centre_eV": -4.55, "lower_mark_eV": -6.5, "upper_mark_eV": -1.4}, "N 2p": {"electrons_per_atom": 4.5, "centre_eV": -3.9, "lower_mark_eV": -5.8, "upper_mark_eV": -0.8}}, "states_at_the_fermi_level_per_eV_per_atom": 0.52, "mean_states_per_eV_per_atom_in_ranges_from_the_fermi_level": {"−1.5 to 0 eV": 0.67, "−0.3 to 0 eV": 0.51, "0 to 0.3 eV": 0.71, "0 to 1.5 eV": 0.47}, "shares_at_the_fermi_level_percent": {"Ni 3d": 55, "N 2p": 18, "As 4p": 15, "Ca 3d": 6, "As 4s": 1, "the rest": 5}, "states_at_the_fermi_level_per_eV_per_atom_of_its_element": {"Ca 3d": 0.16, "Ni 3d": 0.72, "As 4s": 0.033, "As 4p": 0.39, "N 2p": 0.46}}, "ground_state": {"method": "r²SCAN", "program": "our DFT code", "energy_above_hull_meV_per_atom": 30, "magnetic_order": "antiferromagnetic"}, "notes_on_the_results": {"notes": ["Within 1.5 eV of the Fermi level the density of states, per eV and atom and averaged over about 0.1 eV, is highest (1.08) at the lower end of that range. Within 1.5 eV of the Fermi level it is lowest (0.23) at the upper end of that range.", "The remaining notes are on the crystal's structure and ground state.", "In its magnetic order, a distortion strains the crystal by up to 0.2% and shifts atoms by up to 0.02 Å, which is averaged out in the structure that is given."]}, "run_times": {"this_property": ["Our DFT code, r²SCAN single point with density of states, 2 runs (20 atoms, 210 k-points, 1,200-point k-mesh for the density of states, spin-polarised): 2.4 to 2.5 min each on 16 vCPUs (AMD EPYC).", "Of these, the runs added for the analysis of the shells (methods run: r²SCAN) used 40 vCPU-minutes.", "Of these, the runs added for the analysis of the Fermi level (methods run: r²SCAN) used 38 vCPU-minutes.", "A calculation may also rest on runs that weren't added for it."]}}